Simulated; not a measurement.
{"property": "segregation of a dopant, solute or vacancy to a planar fault", "host": "Ru", "host_structure": "hcp", "fault": "I1 stacking fault on (0 0 0 1)", "guest": "Mo on a site of Ru", "series": ["Guests on sites of Ru at the I1 stacking fault on (0 0 0 1) in hcp Ru"], "definition": "A segregation energy is that of the cell with the guest at a site, less that with it at the reference, 10.7 Å from the fault's middle. A negative one means that the fault binds the guest.", "method": "r²SCAN, with plane waves and PAW, in a fixed periodic cell of 132 sites, in which the faults lie 23 Å apart and the guest 9.4 Å from its images. The learned potential PET-MAD, which knows no charge, relaxed 15 starts, with the guest or its neighbours pushed off each site. r²SCAN relaxed every atom, from each ideal site, keeping each start's symmetry. The plane waves faded out smoothly about a cutoff of 450 eV, with Gaussian smearing of 0.2 eV, and energies are taken to zero width. It was relaxed on 4×4×1 k-points, and its energy is on 7×7×2. The DFT code's search for lower electronic states ran on each final structure, on the coarser mesh, and included magnetic ones. PBEsol and RPBE repeated the main sites as single points on r²SCAN's structures, at 360 and 360 eV. The structures were scaled by 0.996 for PBEsol and 1.011 for RPBE, which brings the pure host to that functional's own volume. There is no spin–orbit coupling, and no vibration or temperature. Neighbours are listed out to 3.22 Å, or to 1.22 times the nearest one's distance if that is more.", "known_errors": "No segregation energy has been checked directly. The changes that they imply in an intrinsic fault's energy missed their check against four measured alloys of Cu and Ag, with 5 to 10% of solute: all fell, as measured, but the median error was 75% (8 mJ/m²), and the three of Cu fell too far. Wider or longer cells, or denser k-meshes, moved the energies of ten substitutional solutes in nonmagnetic elemental metals by 0.005 eV (5%) on average, and at most by 0.02. Larger cells weren't tried in compounds. A search with three times the starts and no symmetry changed one of 13 cases drawn at random, none of them an interstitial, by over 0.01 eV. That was Ni in TiN, by 0.06, which can leave its site in several directions. A metal's expansion is an estimate, corrected by the finer mesh's stress and a guessed stiffness, and can differ by 0.05 Å from its relaxed structure's.", "doubts": ["Some of these results are doubtful; see the notes after them."], "segregation_energy_on_the_site_nearest_the_fault's_middle_eV": {"r2SCAN": -0.032, "PBEsol": -0.032, "RPBE": -0.023}, "agreement": "The methods agree on the sign. They span 0.009, or 31% of their mean size.", "sites": [{"height_ang": 0.0, "segregation_energy_eV": {"r2SCAN": -0.032, "PBEsol": -0.032, "RPBE": -0.023}, "r2SCAN": {"without_the_guest": {"stacking": "cubic", "neighbours_ang": "6 Ru at 2.673, 6 Ru at 2.704", "bader_charge_e": -0.01}, "neighbours_ang": "6 Ru at 2.681, 6 Ru at 2.720", "move_off_the_site_ang": 0.0, "bader_charge_e": 0.82, "segregation_on_the_coarser_mesh_eV": -0.023}}, {"height_ang": -2.17, "segregation_energy_eV": {"r2SCAN": -0.017, "PBEsol": -0.016, "RPBE": -0.015}, "r2SCAN": {"without_the_guest": {"stacking": "hexagonal", "neighbours_ang": "3 Ru at 2.622, 3 Ru at 2.673, 6 Ru at 2.704", "bader_charge_e": 0.0}, "neighbours_ang": "3 Ru at 2.630, 3 Ru at 2.693, 6 Ru at 2.713", "move_off_the_site_ang": 0.01, "bader_charge_e": 0.85, "segregation_on_the_coarser_mesh_eV": -0.03}}, {"height_ang": -4.28, "segregation_energy_eV": {"r2SCAN": -0.03}, "r2SCAN": {"without_the_guest": {"stacking": "hexagonal", "neighbours_ang": "3 Ru at 2.622, 3 Ru at 2.643, 6 Ru at 2.704", "bader_charge_e": 0.01}, "neighbours_ang": "3 Ru at 2.622, 3 Ru at 2.666, 6 Ru at 2.714", "move_off_the_site_ang": 0.02, "bader_charge_e": 0.86, "segregation_on_the_coarser_mesh_eV": -0.032}}, {"height_ang": -8.55, "segregation_energy_eV": {"r2SCAN": 0.025}, "r2SCAN": {"without_the_guest": {"stacking": "hexagonal", "neighbours_ang": "3 Ru at 2.641, 3 Ru at 2.649, 6 Ru at 2.704", "bader_charge_e": 0.0}, "neighbours_ang": "1 Ru at 2.644, 2 Ru at 2.651, 3 Ru at 2.658, 6 Ru at 2.715", "move_off_the_site_ang": 0.01, "bader_charge_e": 0.84, "segregation_on_the_coarser_mesh_eV": 0.021}}, {"height_ang": -10.68, "role": "the reference", "stands_at_eV": 0.0, "r2SCAN": {"without_the_guest": {"stacking": "hexagonal", "neighbours_ang": "6 Ru at 2.640, 6 Ru at 2.704", "bader_charge_e": 0.0}, "neighbours_ang": "1 Ru at 2.645, 5 Ru at 2.651, 6 Ru at 2.714", "move_off_the_site_ang": 0.0, "bader_charge_e": 0.85}}], "change_in_the_fault's_energy_for_each_percent_of_those_sites_mJ_per_m2": {"about": "It's an estimate for dilute guests spread at random, with no segregation. One part sums the energies on the 5 atomic planes of Ru nearest the fault, and is uncertain by about 3.2, from the reference alone. The other is from the fault's own stress, as each per cent changes the lattice by +0.048%, taken as alike along all axes.", "r2SCAN": -2.5, "its_parts": {"from_the_sites": -3.2, "from_the_lattice": 0.7}}, "relaxation_volume_at_the_reference_from_the_cell's_pressure_r2SCAN_ang3": 2.0, "clean_fault_r2SCAN": {"energy_mJ_per_m2": 353, "expansion_along_the_normal_ang": 0.04, "volume_for_each_site_ang3": 13.52}, "perfect_crystal_r2SCAN": {"space_group": "P6_3/mmc (194)", "unstrained_cell_to_which_the_indices_refer": {"a_ang": 2.704, "b_ang": 2.704, "c_ang": 4.263, "alpha": 90.0, "beta": 90.0, "gamma": 120.0}, "bulk_modulus_at_fixed_shape_and_sites_GPa": 338}, "structures_r2SCAN": {"about": "The atoms are those nearest the guest, in Å from it, with z along the fault's normal.", "cell_ang": [[8.113, -4.684, 0.0], [0.0, 9.368, 0.0], [-1.352, 0.781, 23.483]], "at_a_height_of_0.0_ang": ["Mo 0.000 0.000 0.000", "Ru 0.004 1.565 -2.175", "Ru 1.353 0.786 2.175", "Ru -1.353 -0.786 -2.175", "Ru -0.004 -1.565 2.175", "Ru -1.362 0.786 2.175", "Ru 1.362 -0.786 -2.175", "Ru 2.720 0.001 0.000", "Ru 1.359 -2.356 0.000", "Ru -2.720 -0.001 0.000", "Ru -1.359 2.356 0.000", "Ru 1.361 2.357 0.000", "Ru -1.361 -2.357 0.000", "Ru 2.697 -1.557 2.169", "Ru -2.697 1.557 -2.169", "Ru -0.005 3.123 2.170", "Ru 2.707 1.558 -2.170", "Ru -2.707 -1.558 2.170", "Ru 0.005 -3.123 -2.170", "Ru 0.007 -0.004 -4.273", "Ru -0.007 0.004 4.273", "Ru 1.346 -3.900 2.174", "Ru -1.346 3.900 -2.174", "Ru 1.355 3.900 -2.175", "Ru 2.700 3.124 2.175", "Ru -2.700 -3.124 -2.175", "Ru -1.355 -3.900 2.175", "Ru 2.709 -3.124 -2.174", "Ru 4.060 -0.784 -2.174", "Ru -4.060 0.784 2.174"], "at_the_reference": ["Mo 0.000 0.000 0.000", "Ru -1.353 0.781 2.134", "Ru 1.355 0.787 -2.138", "Ru -0.004 -1.567 -2.138", "Ru 1.366 0.782 2.134", "Ru 0.006 -1.573 2.134", "Ru -1.362 0.786 -2.137", "Ru 1.351 2.353 -0.002", "Ru -1.362 -2.347 -0.002", "Ru 2.714 -0.007 -0.002", "Ru 1.363 -2.347 -0.002", "Ru -2.714 -0.007 -0.002", "Ru -1.351 2.353 -0.002", "Ru -2.698 -1.564 2.127", "Ru 0.006 3.118 2.127", "Ru 2.700 -1.559 -2.131", "Ru -2.707 -1.559 -2.131", "Ru -0.004 3.123 -2.131", "Ru 2.710 -1.564 2.128", "Ru -0.009 0.005 -4.252", "Ru 0.005 -0.003 4.258", "Ru -4.050 0.779 2.130", "Ru -2.699 3.118 2.130", "Ru 4.052 0.784 -2.133", "Ru 1.347 -3.901 -2.133", "Ru 2.711 3.118 2.130", "Ru 2.702 3.124 -2.134", "Ru -1.344 -3.907 2.130", "Ru -1.354 -3.901 -2.134", "Ru 1.356 -3.907 2.129"]}, "notes_on_the_results": {"doubts": ["The two farthest sites differ by 0.025 eV, or 78% of the largest energy near the fault, so the reference is that uncertain."]}, "run_times": ["r²SCAN relaxation of the perfect crystal, in the DFT code (2 atoms): 19 s on 8 vCPUs (AMD EPYC).", "r²SCAN relaxation of a fault, with single points of it and of the perfect crystal, in the DFT code (11 atoms): 214 s on 16 vCPUs (AMD EPYC).", "a search of a guest's sites and forms on the learned potential PET-MAD (132 atoms): 50 s on 16 vCPUs (AMD EPYC).", "r²SCAN runs of the wide cell without a guest, in the DFT code, 2 runs (132 atoms): 143 to 324 s each on 16 vCPUs (AMD EPYC).", "r²SCAN relaxation and single point of a guest at one site, in the DFT code, 5 runs (132 atoms): 2,252 to 3,103 s each on 16 vCPUs (AMD EPYC).", "PBEsol search for the perfect crystal's volume, in the DFT code (2 atoms): 7 s on 8 vCPUs (AMD EPYC).", "PBEsol single points on r²SCAN's structures, in the DFT code, 3 runs (132 atoms): 627 to 774 s each on 16 vCPUs (AMD EPYC).", "RPBE search for the perfect crystal's volume, in the DFT code (2 atoms): 9 s on 8 vCPUs (AMD EPYC).", "RPBE single points on r²SCAN's structures, in the DFT code, 3 runs (132 atoms): 478 to 797 s each on 16 vCPUs (AMD EPYC, Intel Xeon)."]}